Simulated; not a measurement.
{"formula": "ZrV4Ru5", "space_group": "P4/mmm", "property": "Bader charges", "method": {"name": "r²SCAN, with Bader's analysis of the density", "program": "our DFT code", "known_error": "In our tests on over 100 crystals, our DFT code's and VASP's mean charges of an element differed by 0.01 e in the median, and by about 0.3 e at most, in perchlorates, where our DFT code's match a calculation with all the electrons."}, "notes": ["Sites are numbered by element in the order of the structure's list, and are given only where an element's atoms differ by 0.05 e or more.", "A Bader charge is not an oxidation state: in a salt it's usually smaller, and in an alloy it also counts how the atoms share the space.", "Our own script averages the atoms' charges, and gives any maximum of the density on a bond between two like atoms of a non-metal or metalloid to those atoms.", "Electrons between the atoms, as in an electride, count as an atom's unless the density has a maximum there.", "The remaining notes are on the crystal's structure and ground state.", "r²SCAN can give a metal moments that are too large, or that the real one lacks, and can choose the wrong order."], "caution": "The crystal's structure or ground state is in some doubt; see the notes after the results.", "structure": {"cell": {"a": 2.978, "c": 16.047}, "sites": [["Zr", "1a", 0, 0, 0], ["V", "2g", 0, 0, 0.2131], ["V", "2g", 0, 0, 0.405], ["Ru", "1d", 0.5, 0.5, 0.5], ["Ru", "2h", 0.5, 0.5, 0.1311], ["Ru", "2h", 0.5, 0.5, 0.3139]], "relaxed_in": "r²SCAN", "starting_structure": "a calculated one from the Alexandria database"}, "values": {"mean_charges_e": {"Zr": 1.31, "V": 1.13, "Ru": -1.16}, "charges_of_unlike_sites_e": {"Ru1": -1.1, "Ru2": -1.29, "Ru3": -1.08}, "mean_basin_volumes_Å3": {"Zr": 14.4, "V": 9.2, "Ru": 18.2}}, "ground_state": {"method": "r²SCAN", "program": "our DFT code", "energy_above_hull_meV_per_atom": 45, "magnetic_order": "antiferromagnetic", "kind_of_order_is_decided_in_this_method": false}, "notes_on_the_results": {"notes": ["The remaining notes are on the crystal's structure and ground state.", "The magnetic order is undecided, since the lowest states are too close to rank with confidence."]}, "run_times": {"this_property": ["Our DFT code, r²SCAN single point with Bader charges (20 atoms, 288 k-points, spin-polarised): 59 s on 16 vCPUs (AMD EPYC)."]}}